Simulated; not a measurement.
{"formula": "AgMgF6", "space_group": "P-31c", "property": "Bader charges", "method": {"name": "r²SCAN, with Bader's analysis of the density", "program": "our DFT code", "known_error": "In our tests on over 100 crystals, our DFT code's and VASP's mean charges of an element differed by 0.01 e in the median, and by about 0.3 e at most, in perchlorates, where our DFT code's match a calculation with all the electrons."}, "notes": ["Sites are numbered by element in the order of the structure's list, and are given only where an element's atoms differ by 0.05 e or more.", "A range is over the atoms of one site, which the magnetic order or its distortion makes unlike.", "A Bader charge is not an oxidation state: in a salt it's usually smaller, and in an alloy it also counts how the atoms share the space.", "Our own script averages the atoms' charges, and gives any maximum of the density on a bond between two like atoms of a non-metal or metalloid to those atoms.", "The remaining notes are on the crystal's structure and ground state.", "r²SCAN can choose the wrong magnetic order, or give one to a crystal that really has none."], "caution": "The crystal's structure or ground state is in some doubt; see the notes after the results.", "values": {"mean_charges_e": {"Ag": 1.84, "Mg": 1.8, "F": -0.61}, "charges_of_unlike_sites_e": {"F": {"from": -0.66, "to": -0.58}}, "mean_basin_volumes_Å3": {"Ag": 10.8, "Mg": 4.6, "F": 13.6}}, "structure": {"cell": {"a": 4.903, "c": 9.341}, "sites": [["Ag", "2b", 0, 0, 0], ["Mg", "2c", "1/3", "2/3", 0.25], ["F", "12i", 0.0088, 0.3315, 0.1244]], "relaxed_in": "r²SCAN", "starting_structure": "a calculated one from the Alexandria database"}, "ground_state": {"method": "r²SCAN", "program": "our DFT code", "energy_above_hull_meV_per_atom": 40, "magnetic_order": "antiferromagnetic", "kind_of_order_is_decided_in_this_method": false}, "notes_on_the_results": {"notes": ["The remaining notes are on the crystal's structure and ground state.", "The magnetic order is undecided, since the lowest states are too close to rank with confidence.", "The gap depends on the order: in r²SCAN and on the same k-points, another state, with a net moment of 1.0 μB per formula unit, has a gap that is 0.14 eV narrower.", "A distortion to a lower symmetry strains the crystal by up to 1.4% and shifts atoms by up to 0.09 Å, which is averaged out in the structure that is given.", "Without a U, the gap in r²SCAN of a compound with moments on an open d shell can be several times too narrow."]}, "run_times": {"this_property": ["Our DFT code, r²SCAN single point with Bader charges (16 atoms, 240 k-points, spin-polarised): 35 s on 16 vCPUs (AMD EPYC)."]}}